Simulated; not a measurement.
{"formula": "Ni6InSb", "space_group": "Pmm2", "property": "relaxed structure and formation energy", "method": {"name": "r²SCAN", "program": "dft", "known_error": "On alloys and other crystals with few anions or none in our tests, it missed measured formation enthalpies by 0.05 eV per atom and volumes by 1.5% on average. Its competing phases and elements may have used any of our builds. Put on one zero, their energies agreed within 0.13 meV per atom in nine of ten, but about one magnetic run in fifty ended in another state."}, "notes": ["A learned potential took the relaxation's first steps, and DFT finished it. No distortion of lower symmetry was looked for, except any that an order of spins or orbitals brings, so the crystal may be unstable against one.", "The values with spin–orbit coupling rest on a further run, with no atom moved. All the others leave it out.", "The hull is built from a list of measured and predicted phases of these elements, in the same method. Most of those were relaxed by a learned potential and then loosely by DFT, which in a few left the potential's cell as it was.", "In our tests the cohesive energies of 22 transition metals missed by 0.4 eV per atom on average, and a compound carries its elements' errors in proportion.", "The states at the Fermi level are averaged over about 0.1 eV.", "A label such as Ni1 counts that element's sites, in the structure's order."], "structure": {"cell": {"a": 4.225, "b": 5.29, "c": 4.486}, "sites": [["Ni", "1a", 0, 0, 0], ["Ni", "1d", 0.5, 0.5, 0.3951], ["Ni", "2g", 0, 0.247, 0.5224], ["Ni", "2h", 0.5, 0.2432, 0.8621], ["In", "1b", 0, 0.5, 0.0204], ["Sb", "1c", 0.5, 0, 0.3627]], "relaxed_in": "r²SCAN", "before_relaxation": {"source": "a calculated one, made by putting other elements into a structure from the Materials Project or the Crystallography Open Database and relaxing it with the learned potential PET-OMat", "space_group": "Pmm2", "cell": {"a": 4.274, "b": 5.343, "c": 4.523}, "sites": [["Ni", "1a", 0, 0, 0], ["Ni", "1d", 0.5, 0.5, 0.3918], ["Ni", "2g", 0, 0.2479, 0.5188], ["Ni", "2h", 0.5, 0.2423, 0.8605], ["In", "1b", 0, 0.5, 0.0158], ["Sb", "1c", 0.5, 0, 0.362]]}}, "values": {"formation_energy_eV_per_atom": -0.086, "energy_above_hull_meV_per_atom": 40, "cohesive_energy_eV_per_atom": 4.19, "band_gap_eV": 0.0, "states_at_fermi_level_per_eV_per_atom": 0.6, "unenhanced_sommerfeld_coefficient_mJ_per_K2_per_mol_of_atoms": 1.41, "density_g_per_cm3": 9.75, "volume_Å3_per_atom": 12.53, "magnetic_order": "none", "formation_energy_with_spin_orbit_eV_per_atom": -0.085, "band_gap_with_spin_orbit_eV": 0.0, "states_at_fermi_level_with_spin_orbit_per_eV_per_atom": 0.6, "dimensions_of_bonding": 3, "is_polar": true, "nearest_neighbours_Å": {"Ni–Ni": 2.5, "Ni–Sb": 2.58, "Ni–In": 2.6}, "neighbours": {"Ni1": "8 Ni (2 at 2.51, 4 at 2.55 and 2 at 2.68 Å), 2 In at 2.65 Å and 2 Sb at 2.67 Å [anticuboctahedron]", "Ni2": "8 Ni (2 at 2.50, 4 at 2.57 and 2 at 2.75 Å), 2 Sb at 2.65 Å and 2 In at 2.70 Å [anticuboctahedron]", "Ni3": "8 Ni at 2.51 to 2.68 Å, 2 Sb at 2.59 Å and 2 In at 2.60 and 2.62 Å [anticuboctahedron]", "Ni4": "8 Ni at 2.50 to 2.75 Å, 2 Sb at 2.58 and 2.59 Å and 2 In at 2.61 Å [anticuboctahedron]", "In": "12 Ni at 2.60 to 2.70 Å [anticuboctahedron]", "Sb": "12 Ni at 2.58 to 2.67 Å [anticuboctahedron]"}, "shortest_distances_of_other_pairs_Å": {"In–Sb": 3.72}, "lowest_mixture_of_other_formulas": [{"formula": "Ni", "share_of_atoms": 0.469}, {"formula": "Ni12In3Sb7", "space_group": "P1", "share_of_atoms": 0.344, "formation_energy_eV_per_atom": -0.235, "structure_is_from": "our own calculations"}, {"formula": "Ni6In5Sb", "space_group": "P-6m2", "share_of_atoms": 0.188, "formation_energy_eV_per_atom": -0.24, "structure_is_from": "our own calculations"}], "energy_above_that_mixture_meV_per_atom": 40}, "notes_on_the_results": {"notes": ["The formation energy is relative to ferromagnetic fcc Ni, tetragonal In and rhombohedral Sb.", "Another structure of this formula, one from Alexandria in space group P4/mmm, lies 5 meV per atom below the crystal. That structure has a formation energy of −0.091 eV per atom and 12.6 Å³ per atom, and is listed with 8 atoms in its primitive cell. On its own mesh of k-points, that structure's gap is zero in r²SCAN.", "No lower state came from starting with parallel or opposed spins."]}, "run_times": {"relaxation_and_ground_state": ["The learned potential PET-OMat, first guess at the structure, which DFT may not use (8 atoms): 8 s on 4 vCPUs (Intel Xeon).", "r²SCAN single point, 12 runs (8 atoms): from 15 s (336 k-points, light settings) to 34 s (336 k-points, spin-polarised, light settings) on 4 vCPUs (AMD EPYC), summing to 5.2 min.", "r²SCAN relaxation (8 atoms, 360 k-points, 5 steps): 11 s on 16 vCPUs (AMD EPYC).", "r²SCAN single point with band energies (8 atoms, 480 k-points, bands at 360 k-points): 19 s on 16 vCPUs (AMD EPYC).", "r²SCAN single point with density of states (8 atoms, 216 k-points, 1,728-point k-mesh for the density of states): 33 s on 4 vCPUs (AMD EPYC).", "r²SCAN+SOC single point with density of states (8 atoms, 216 k-points, 1,728-point k-mesh for the density of states): 43 s on 16 vCPUs (AMD EPYC).", "Together these used 43 vCPU-minutes."]}}